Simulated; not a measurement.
{"series": "Knocking F, kicked with any ligands of its own, off fluorinated α-Al₂O₃(0001), with 15.3 bridging F per nm², along the normal, after a modification (O replaced by 2 F)", "what_changes": "the coverage, and with it the site", "about": "These values are gathered from the members' own records, and the series may have further members that aren't given here. A pair of members is compared in the methods that have both. The methods disagree on it if two put it in opposite orders, each by more than any stated margin, and it's otherwise too close to tell if one is within that margin. Signs are counted likewise. A percentage is null where the mean size is within the margin. Agreement between methods doesn't show that they're right.", "quantities": [{"quantity": "the least kick that takes it off, in eV", "methods_and_checks": ["Molecular dynamics in r²SCAN in VASP, on few k-points, with each threshold found to within 3%. Where surfaces are compared, each has one site, chosen for its few bonds to the host, and beside a foreign atom if any is. It needn't be the easiest site. A group's atoms all get the same velocity, and the threshold for a recoil of just one of them could be quite different. A sample was searched again in other functionals. Three thresholds in r²SCAN were checked against electron-beam damage. A threshold's largest part is the energy to free an atom, which was checked by 24 elements' cohesive energies, without zero-point or spin–orbit terms. In r²SCAN those are a mean of 0.36 eV (6%) off, and the differences between elements 0.51 eV (25%), of which 94% have the right sign. The three thresholds meet the marks that were set beforehand, and those differences miss theirs, of 20%. Neither check has a surface of this sort, so it's unchecked."], "members": [{"member": "none: F from atom 105, with 2 bonds to Al", "r²SCAN": 9.23}, {"member": "1 in the cell, or 0.7 per nm²: F from atom 126, with 1 bond to Al", "r²SCAN": 8.16}]}, {"quantity": "the frozen removal energy, in eV", "methods_and_checks": ["In VASP, on few k-points. The energy to take the kicked atoms far away with every atom frozen, theirs and the slab's, as single points on the r²SCAN structure. The slab and the free atoms are each neutral, and each the lowest that a few starting spins led to. The other methods start from r²SCAN's electronic states, and only rVV10 has long-range dispersion. Nothing relaxes, so it's more than a desorption energy. It can't be measured."], "members": [{"member": "none: F from atom 105, with 2 bonds to Al", "r²SCAN": 7.85, "r²SCAN+rVV10": 7.93, "PBEsol": 7.97, "RPBE": 7.18, "HSE06": 7.55}, {"member": "1 in the cell, or 0.7 per nm²: F from atom 126, with 1 bond to Al", "r²SCAN": 7.04, "r²SCAN+rVV10": 7.06, "PBEsol": 7.29, "RPBE": 6.8, "HSE06": 6.86}], "agreement": {"margin": 0.1, "all methods": {"on_each_member's_sign": {"agree": 2, "disagree": 0}, "on_each_pair's_order": {"agree": 1, "disagree": 0}}, "r²SCAN+rVV10 against r²SCAN": {"on_each_member's_sign": {"agree": 2, "disagree": 0}, "on_each_pair's_order": {"agree": 1, "disagree": 0}, "mean_difference": 0.05, "mean_absolute_difference_as_percent_of_the_mean_size": 0.7, "mean_absolute_difference_in_changes_between_members_as_percent_of_their_mean_size": 7.4}, "PBEsol against r²SCAN": {"on_each_member's_sign": {"agree": 2, "disagree": 0}, "on_each_pair's_order": {"agree": 1, "disagree": 0}, "mean_difference": 0.185, "mean_absolute_difference_as_percent_of_the_mean_size": 2.5, "mean_absolute_difference_in_changes_between_members_as_percent_of_their_mean_size": 16.0}, "RPBE against r²SCAN": {"on_each_member's_sign": {"agree": 2, "disagree": 0}, "on_each_pair's_order": {"agree": 1, "disagree": 0}, "mean_difference": -0.455, "mean_absolute_difference_as_percent_of_the_mean_size": 6.1, "mean_absolute_difference_in_changes_between_members_as_percent_of_their_mean_size": 53.1}, "HSE06 against r²SCAN": {"on_each_member's_sign": {"agree": 2, "disagree": 0}, "on_each_pair's_order": {"agree": 1, "disagree": 0}, "mean_difference": -0.24, "mean_absolute_difference_as_percent_of_the_mean_size": 3.2, "mean_absolute_difference_in_changes_between_members_as_percent_of_their_mean_size": 14.8}}}]}